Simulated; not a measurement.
{"formula": "Pb2(BO3)Br", "space_group": "P321", "property": "point defect", "of": {"defect": "Br on O's site"}, "method": {"name": "r²SCAN supercell at one k-point, searched from several starting structures in PBEsol, corrected for its size, and set against HSE06's band edges", "program": "VASP 6.6.1, with our DFT code for the band edges and the permittivity, and pydefect 0.10.1 for the correction"}, "notes": ["Charges from +1 to −3 were calculated, in a supercell of 56 atoms whose images lie 10.0 Å apart. There, at one mean-value k-point, away from Γ, VASP relaxed 18 defect structures with PBEsol, and then, with r²SCAN, the best at each charge that the defect held. A relaxation stops, often at its first step in the second functional, once it is predicted to gain under 4 meV more in the first or 8 meV in the second, and that gain is counted. One that runs out of steps may have up to 50 meV left. The size correction (after Kumagai and Oba) uses a static permittivity of 10.9 to 14.5 by axis.", "The band edges are HSE06's, by our DFT code, 4.3 eV apart. Aligned by the mean electrostatic potential, HSE06's valence-band top lies 0.37 eV below r²SCAN's, and its conduction-band bottom 0.21 eV above r²SCAN's, whose gap is 3.70 eV with the supercell's settings. These values leave out spin–orbit coupling, which narrows the ground state's gap by 0.37 eV. Unless it is said below, a deep level stays put while those edges move, so its depth changes by that edge's shift.", "The remaining notes are on the crystal's structure and ground state.", "The gap in r²SCAN is typically 20 to 30% too narrow, by our tests.", "With spin–orbit coupling a gap in r²SCAN is usually too narrow, so it needn't be nearer the real one than the gap without."], "caution": "Some of these results are doubtful; see the notes after them.", "values": {"stable_charges": null, "transition_levels": null, "formation_energy_with_fermi_level_at_valence_band_top_eV": null, "formation_energy_with_fermi_level_in_mid_gap_eV": null}, "structure": {"cell": {"a": 4.99, "c": 6.79}, "sites": [["Pb", "2d", "1/3", "2/3", 0.21], ["B", "1a", 0, 0, 0], ["O", "3e", 0.7238, 0, 0], ["Br", "1b", 0, 0, 0.5]], "relaxed_in": "r²SCAN", "starting_structure": "a calculated one from the Open Quantum Materials Database"}, "ground_state": {"method": "r²SCAN", "program": "our DFT code", "energy_above_hull_meV_per_atom": 0, "magnetic_order": "none"}, "notes_on_the_results": {"notes": ["The defect's levels aren't settled, since at a charge of −3 the whole cell rearranged.", "The study goes on without counting those runs of the defect, so none of the numbers below is settled. As the Fermi level rises through the gap, the defect's charge goes from +1 to −1, then −2. (+1/−1) lies 3.08 eV above the valence-band top and 1.20 eV below the conduction-band bottom. It takes more than one electron at once, but there the charge 0 lies 0.01 eV higher, so near that a negative U isn't shown. (−1/−2) lies 4.23 eV above the valence-band top and 0.06 eV below the conduction-band bottom.", "At a charge of +1, it has 1 B at 2.12 Å and 2 Pb at 2.87 to 3.03 Å, where O had 1 B at 1.38 Å and 2 Pb at 2.31 Å, and lies 0.9 Å off the site, and one Pb atom has moved 0.9 Å away from the defect's site. At a charge of −1, it has 4 Pb at 2.91 to 3.42 Å, 1 B at 3.06 Å, 5 O at 3.15 to 3.49 Å and 1 Br at 3.49 Å, where O had 1 B at 1.38 Å, 2 Pb at 2.31 Å, 5 O at 2.39 to 3.16 Å and 1 Br at 3.66 Å, and lies 2.1 Å off the site, and 3 Pb atoms have moved 0.7 to 0.9 Å away from the defect's site. At a charge of −2, with one unpaired electron and 66% of the atoms' spin on one Pb, it has 1 B at 2.23 Å and 2 Pb at 3.10 to 3.22 Å, where O had 1 B at 1.38 Å and 1 Pb at 2.31 Å, and lies 2.1 Å off the site, and one Pb atom has moved 1.1 Å away from the defect's site.", "Formation energy, not settled: 2.41 eV with the Fermi level in mid-gap (0.27 eV at the valence-band top and 2.09 eV at the conduction-band bottom), under the conditions of growth that favour the defect most, with chemical potentials, counted from the elements at 0 K, of −1.59 eV for Br and −2.87 eV for O, in equilibrium with elemental Pb, solid Pb₂B₅O₉Br from the Materials Project and solid PbBr₂ from the Materials Project. Under the conditions that favour it least, it costs 1.45 eV more.", "At a charge of −1 the defect can capture a hole from the valence-band top, which frees 3.07 eV. Its luminescence isn't settled, since its levels aren't, so these numbers are only for information. The atoms then move, by 16.4 amu^½ Å in mass-weighted distance, and give 1.00 eV to phonons, so the emission peaks at 2.08 eV. Of that relaxation, 0.25 eV is the correction for the cell's size, mostly for the ions' polarisation beyond it. The motion and its forces are only those within the cell. By the forces that set off that motion, the phonons' mean energy is 24 meV, and so the Huang–Rhys factor is 41. That makes the band 0.37 eV wide at half its height in the cold, and 0.55 eV at 300 K. The two states' parabolas cross 1.1 eV up, which is the classical barrier to capture without light. Any error in HSE06's gap passes into these energies. This capture is at the level (0/−1), 3.07 eV above the valence-band top and 1.21 eV below the conduction-band bottom. That isn't among the levels above, since the state at a charge of 0 misses being stable by 0.01 eV where it comes nearest. In that state, with one unpaired electron and 62% of the atoms' spin on two Pb, it has 1 B at 2.13 Å and 1 Pb at 3.03 Å, where O had 1 B at 1.38 Å and 1 Pb at 2.31 Å, and lies 1.3 Å off the site, and one Pb atom has moved 1.2 Å away from the defect's site.", "At a charge of −3 at least one starting structure didn't settle, or rearranged the whole cell, and is left out. That near the conduction-band bottom, and at so high a charge, (−1/−2) may not lie in the gap at all, given the error of the correction for the cell's size.", "These further numbers aren't settled. Another state at a charge of −3 isn't counted, since the whole cell rearranged. If it is counted, then by r²SCAN's own states, at +1, 0, −1, −2 and −3, (−1/−3) lies 0.22 eV below the conduction-band bottom.", "At a charge of −1 and −2 it has moved so far that it is really an interstitial beside a vacancy. Only the nearest neighbours are listed, so longer bonds may be left out."], "on_the_method": {"known_error": "This sort of defect wasn't checked systematically, but donors' levels deeper than 0.1 eV were 0.4 eV from measured ones on average, and anion vacancies' 0.6 eV; formation energies were 0.5 eV off for Schottky and Frenkel pairs, nearly all in halides, and a like calculation of neutral oxygen vacancies was 0.8 eV off."}}, "run_times": {"this_property": ["Our DFT code, r²SCAN single point, 2 runs (7 atoms): 6 s (100 k-points) and 17 s (288 k-points) on 4 vCPUs.", "Our DFT code, HSE06 single point with band energies (7 atoms, 36 k-points, bands at 1 k-point): 14 s on 16 vCPUs (AMD EPYC).", "Our DFT code, r²SCAN single point with band energies (7 atoms, 144 k-points, bands at 4 k-points): 11 s on 4 vCPUs (Intel Xeon).", "Our DFT code, r²SCAN DFPT Γ-point phonons, permittivity and Born charges with their ground state (7 atoms, 100 k-points, further k-points of its own for the field's response): 33 s on 16 vCPUs (Intel Xeon).", "pydefect, finite-size charge corrections, 23 runs: 2 to 3 s each on 4 vCPUs (AMD EPYC), summing to 59 s.", "Its runs, timed or not, include those on the perfect crystal, and any on an element, but not those behind its hull of competing phases."]}}